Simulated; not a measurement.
{"material": "amorphous P₀.₈Hf₀.₂O₂.₄ on InSb", "family": "amorphous insulators on silicon, germanium and other cubic channels", "design": {"channel": "InSb", "host": "P", "guest": "Hf", "share": 0.2, "nitrogen": 0}, "what": "one cell of amorphous P₀.₈Hf₀.₂O₂.₄", "formula": "Hf6O72P24", "method": "Quenched from the melt with the learned potential PET-MAD, which also gave the vibrations, and relaxed with its cell in r²SCAN (our DFT code). The gap with vibrations is from one snapshot, so its difference from the gap at rest is noisy. A gap is at Γ. It passes over one filled level for every 20 anions, and up to as many empty ones that are spread over fewer than ten atoms. The optical permittivity is from r²SCAN in VASP.", "check_against_measurements": {"summary": "This method failed its check, against internal photoemission from one group on 12 channels and photoemission from seven groups on silicon. Between channels, a change in the insulator's conduction edge over the channel's valence edge was 0.68 eV off (root mean square), where 0.5 was allowed and predicting no change gives 0.70. A change of insulator was 0.69 eV off for electrons, against 0.64, and 0.87 for holes, against 0.92. Without silica, both were about twice as far off as predicting no change. Against internal photoemission, the conduction edges of insulators other than silica lay 0.5 eV too low on silicon, on average, and 0.5 eV too high on germanium. Barriers for holes were 0.7 eV too high on average, and Al₂O₃'s and HfO₂'s on silicon 0.9 to 2.3 eV too high. Nine of the alloy channels weren't compared, SiGe among them. The channel's gap, which the barrier for electrons subtracts, is unchecked, as are the density, the permittivity and the bonds.", "properties": {}}, "caveats": ["By our own rule, a cell is partly crystallised if its cations' strongest Bragg peak is over half a perfect crystal's. Glassy ones have 0.15 to 0.4 of it, and some lie between.", "The hybrid's gaps of these glasses can miss those of real films by about 2 eV either way. Silica's is 9.9 eV against a measured 8.9 (Afanas'ev and Stesmans, 2000)."], "quench_ps": 14.1, "partly_crystallised": false, "density_g_cm3": 2.893, "optical_permittivity_zz": 2.226, "gap_ev": {"r2scan": 5.409, "hse06": 6.562, "dielectric_dependent_pbe0": 9.41, "dielectric_dependent_pbe0_with_vibrations": 9.094}, "cations": {"Hf": {"anions_around": 6.333, "median_bond_angstrom": 2.111}, "P": {"anions_around": 4.0, "median_bond_angstrom": 1.546}}, "largest_force_left_ev_angstrom": 0.068, "structure_from_learned_potential": {"lattice_angstrom": [[12.159, 0.0, 0.0], [0.0, 12.159, 0.0], [0.0, 0.0, 12.159]], "sites_fractional": [["O", 0.7145, 0.6709, 0.9597], ["P", 0.8963, 0.1353, 0.4295], ["P", 0.7751, 0.7763, 0.9294], ["P", 0.0045, 0.7569, 0.0141], ["O", 0.11, 0.5061, 0.016], ["O", 0.1408, 0.6249, 0.7278], ["O", 0.0964, 0.8292, 0.4549], ["P", 0.0246, 0.7936, 0.3516], ["Hf", 0.1374, 0.7868, 0.7693], ["O", 0.2677, 0.5392, 0.8695], ["O", 0.3802, 0.3448, 0.1372], ["O", 0.9223, 0.0291, 0.489], ["P", 0.2055, 0.1827, 0.6778], ["P", 0.1826, 0.4611, 0.9293], ["O", 0.8232, 0.77, 0.8089], ["O", 0.1934, 0.1662, 0.4288], ["O", 0.0793, 0.7032, 0.2914], ["O", 0.6146, 0.8966, 0.6508], ["P", 0.0958, 0.4876, 0.3994], ["O", 0.6894, 0.8648, 0.9418], ["P", 0.2629, 0.3206, 0.0984], ["Hf", 0.329, 0.0969, 0.5102], ["O", 0.9085, 0.7775, 0.4028], ["O", 0.2076, 0.8215, 0.6226], ["O", 0.5016, 0.2174, 0.0219], ["O", 0.8568, 0.1015, 0.3168], ["O", 0.1033, 0.2439, 0.5988], ["O", 0.2503, 0.1939, 0.0774], ["O", 0.2086, 0.0637, 0.6316], ["P", 0.6013, 0.8827, 0.2439], ["O", 0.7146, 0.0707, 0.6342], ["O", 0.2949, 0.7685, 0.8291], ["P", 0.5074, 0.287, 0.1193], ["O", 0.0652, 0.8648, 0.0511], ["O", 0.0432, 0.724, 0.9015], ["O", 0.5005, 0.407, 0.6087], ["O", 0.6451, 0.2589, 0.6097], ["P", 0.1025, 0.9736, 0.9779], ["O", 0.4923, 0.5784, 0.4796], ["O", 0.466, 0.7984, 0.548], ["O", 0.3991, 0.0678, 0.3548], ["O", 0.433, 0.8855, 0.7367], ["P", 0.8841, 0.8741, 0.7498], ["O", 0.0296, 0.0658, 0.9965], ["O", 0.4322, 0.588, 0.2742], ["O", 0.5854, 0.3697, 0.1559], ["Hf", 0.5605, 0.7496, 0.9918], ["O", 0.1361, 0.3586, 0.4232], ["O", 0.0105, 0.6712, 0.1007], ["Hf", 0.1165, 0.5574, 0.1895], ["O", 0.1226, 0.4351, 0.8172], ["O", 0.4978, 0.7098, 0.8348], ["P", 0.571, 0.5041, 0.5401], ["O", 0.31, 0.2272, 0.6185], ["O", 0.7256, 0.8977, 0.2532], ["O", 0.1794, 0.3748, 0.1681], ["O", 0.0156, 0.4778, 0.2987], ["O", 0.878, 0.9731, 0.8159], ["O", 0.4558, 0.6545, 0.0774], ["P", 0.1118, 0.247, 0.4724], ["O", 0.7949, 0.1964, 0.4878], ["O", 0.1322, 0.9264, 0.8662], ["O", 0.7159, 0.941, 0.4711], ["O", 0.9895, 0.2223, 0.4277], ["O", 0.6059, 0.3975, 0.4564], ["P", 0.5491, 0.311, 0.5356], ["P", 0.4854, 0.8945, 0.6201], ["P", 0.7154, 0.9496, 0.593], ["O", 0.2523, 0.3615, 0.9734], ["O", 0.0565, 0.5352, 0.5021], ["O", 0.2714, 0.9392, 0.466], ["Hf", 0.8505, 0.9293, 0.3547], ["O", 0.6627, 0.5501, 0.6009], ["O", 0.2241, 0.9955, 0.0326], ["P", 0.4127, 0.8027, 0.8373], ["O", 0.4788, 0.2242, 0.49], ["P", 0.7575, 0.1952, 0.6136], ["O", 0.493, 0.2003, 0.2313], ["O", 0.1778, 0.0664, 0.2287], ["P", 0.2047, 0.5202, 0.7466], ["O", 0.1809, 0.2055, 0.7922], ["O", 0.1986, 0.5306, 0.3387], ["P", 0.2184, 0.8325, 0.4992], ["O", 0.0004, 0.9006, 0.2856], ["O", 0.9889, 0.8281, 0.7031], ["O", 0.3679, 0.7667, 0.2367], ["O", 0.8115, 0.8819, 0.6378], ["O", 0.8776, 0.7958, 0.0067], ["O", 0.4593, 0.008, 0.5804], ["P", 0.4528, 0.0831, 0.2471], ["O", 0.3751, 0.0475, 0.1498], ["O", 0.837, 0.2307, 0.6935], ["O", 0.4428, 0.8643, 0.9425], ["P", 0.3796, 0.6541, 0.179], ["P", 0.2461, 0.0745, 0.1319], ["Hf", 0.4308, 0.7111, 0.3902], ["O", 0.2789, 0.7345, 0.4491], ["O", 0.5562, 0.0063, 0.2372], ["O", 0.2714, 0.4705, 0.6616], ["O", 0.5539, 0.8229, 0.3422], ["O", 0.576, 0.8303, 0.1359], ["O", 0.2682, 0.61, 0.1411]]}, "structure_after_r2scan": {"lattice_angstrom": [[12.184, 0.564, 0.301], [0.564, 11.84, -0.337], [0.301, -0.337, 11.845]], "sites_fractional": [["O", 0.7294, 0.6402, 0.9343], ["P", 0.9038, 0.145, 0.4627], ["P", 0.779, 0.751, 0.9133], ["P", 0.9991, 0.7435, 0.0113], ["O", 0.1761, 0.5356, 0.9989], ["O", 0.1924, 0.6274, 0.714], ["O", 0.1121, 0.8542, 0.4541], ["P", 0.0448, 0.8193, 0.3482], ["Hf", 0.149, 0.7901, 0.7707], ["O", 0.3131, 0.4895, 0.8231], ["O", 0.3556, 0.3187, 0.1252], ["O", 0.9249, 0.028, 0.505], ["P", 0.161, 0.1804, 0.6875], ["P", 0.2157, 0.4552, 0.9036], ["O", 0.8399, 0.7452, 0.793], ["O", 0.2088, 0.2358, 0.4415], ["O", 0.1137, 0.7304, 0.2759], ["O", 0.6152, 0.923, 0.6654], ["P", 0.08, 0.5264, 0.4077], ["O", 0.6842, 0.8417, 0.9291], ["P", 0.2428, 0.3057, 0.0786], ["Hf", 0.3149, 0.1123, 0.5148], ["O", 0.9292, 0.7975, 0.3978], ["O", 0.216, 0.8495, 0.6292], ["O", 0.4668, 0.1771, 0.9839], ["O", 0.8435, 0.1287, 0.3545], ["O", 0.0838, 0.2819, 0.6193], ["O", 0.2213, 0.1781, 0.0659], ["O", 0.1642, 0.0801, 0.5967], ["P", 0.6187, 0.8652, 0.2393], ["O", 0.7364, 0.0799, 0.6631], ["O", 0.302, 0.7815, 0.8396], ["P", 0.4849, 0.2556, 0.0791], ["O", 0.0367, 0.8586, 0.0596], ["O", 0.0533, 0.7143, 0.8955], ["O", 0.5272, 0.4119, 0.6116], ["O", 0.6275, 0.2145, 0.555], ["P", 0.078, 0.9704, 0.002], ["O", 0.5203, 0.5875, 0.4919], ["O", 0.4807, 0.8117, 0.5608], ["O", 0.4079, 0.0792, 0.3528], ["O", 0.4387, 0.9006, 0.7599], ["P", 0.8899, 0.8587, 0.7479], ["O", 0.0051, 0.0713, 0.0345], ["O", 0.4626, 0.5788, 0.2842], ["O", 0.5588, 0.3438, 0.0922], ["Hf", 0.5715, 0.7194, 0.9869], ["O", 0.0561, 0.399, 0.451], ["O", 0.011, 0.6578, 0.098], ["Hf", 0.1345, 0.5635, 0.1897], ["O", 0.1388, 0.4466, 0.8002], ["O", 0.5054, 0.7027, 0.8246], ["P", 0.5952, 0.485, 0.5165], ["O", 0.2807, 0.2102, 0.6675], ["O", 0.7324, 0.907, 0.2526], ["O", 0.1548, 0.3798, 0.1448], ["O", 0.0069, 0.5363, 0.3039], ["O", 0.8715, 0.9533, 0.8319], ["O", 0.4744, 0.6284, 0.0768], ["P", 0.0976, 0.2842, 0.4893], ["O", 0.8312, 0.2254, 0.5554], ["O", 0.1145, 0.9291, 0.8815], ["O", 0.7178, 0.9586, 0.4814], ["O", 0.007, 0.2075, 0.4392], ["O", 0.5761, 0.3745, 0.4259], ["P", 0.5298, 0.3055, 0.5249], ["P", 0.4877, 0.9137, 0.6376], ["P", 0.7211, 0.9606, 0.6069], ["O", 0.2476, 0.334, 0.9475], ["O", 0.0582, 0.6063, 0.5061], ["O", 0.2907, 0.9441, 0.46], ["Hf", 0.8514, 0.9493, 0.3551], ["O", 0.71, 0.4933, 0.5385], ["O", 0.1967, 0.9745, 0.063], ["P", 0.4199, 0.8053, 0.8485], ["O", 0.4331, 0.2445, 0.5069], ["P", 0.727, 0.2125, 0.638], ["O", 0.4957, 0.1789, 0.1967], ["O", 0.1721, 0.0953, 0.2558], ["P", 0.2296, 0.5028, 0.714], ["O", 0.1106, 0.1776, 0.8005], ["O", 0.1945, 0.5131, 0.3448], ["P", 0.2305, 0.8466, 0.5011], ["O", 0.0111, 0.9292, 0.2879], ["O", 0.0016, 0.8181, 0.6944], ["O", 0.3919, 0.7633, 0.2426], ["O", 0.8145, 0.8752, 0.6395], ["O", 0.8694, 0.7717, 0.0009], ["O", 0.4447, 0.0266, 0.5999], ["P", 0.4478, 0.071, 0.2327], ["O", 0.3579, 0.0385, 0.1487], ["O", 0.7155, 0.288, 0.7374], ["O", 0.4484, 0.8515, 0.9652], ["P", 0.4034, 0.6402, 0.1893], ["P", 0.2277, 0.0724, 0.1454], ["Hf", 0.454, 0.7175, 0.3999], ["O", 0.2955, 0.7349, 0.4574], ["O", 0.5422, 0.9736, 0.2064], ["O", 0.2661, 0.4391, 0.6093], ["O", 0.5741, 0.8213, 0.3482], ["O", 0.6202, 0.7811, 0.1399], ["O", 0.2934, 0.5981, 0.164]]}, "run_times": ["r²SCAN and HSE06 on the channel's crystal in our DFT code (8 atoms): 59 s on 16 vCPUs (AMD EPYC).", "melt, quench and vibrations of the glass with PET-MAD, 6 runs (102 atoms): 901 to 1,815 s each on 4 vCPUs (AMD EPYC, Intel Xeon).", "r²SCAN relaxation of the glass in our DFT code, 6 runs (102 atoms): 179 to 1,545 s each on 16 vCPUs (AMD EPYC, Intel Xeon).", "levels of the glass in our DFT code, once with HSE06 and twice with dielectric-dependent PBE0, 6 runs (102 atoms): 426 to 597 s each on 16 vCPUs (Intel Xeon).", "melt and quench of the insulator on the channel with PET-MAD, 10 runs (287 atoms): 837 to 1,986 s each on 16 vCPUs (AMD EPYC, Intel Xeon).", "r²SCAN relaxation of the stack in our DFT code, 10 runs (287 atoms): 647 to 1,644 s each on 16 vCPUs (AMD EPYC, Intel Xeon)."]}